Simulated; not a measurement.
{"formula": "RuHBr4", "space_group": "C2/c", "property": "relaxed structure and formation energy", "method": {"name": "r²SCAN+rVV10", "program": "dft", "known_error": "On layered crystals in our tests, it missed measured formation enthalpies by 0.08 eV per atom and volumes by 1.9% on average. Its competing phases and elements may have used any of our builds. Put on one zero, their energies agreed within 0.13 meV per atom in nine of ten, but about one magnetic run in fifty ended in another state."}, "notes": ["A learned potential took the relaxation's first steps, and DFT finished it. No distortion of lower symmetry was looked for, except any that an order of spins or orbitals brings, so the crystal may be unstable against one.", "The hull is built from a list of measured and predicted phases of these elements, in the same method. Most of those were relaxed by a learned potential and then loosely by DFT, which in a few left the potential's cell as it was.", "In our tests the cohesive energies of 22 transition metals missed by 0.4 eV per atom on average, and a compound carries its elements' errors in proportion.", "A label such as Br1 counts that element's sites, in the structure's order.", "The formation energy is relative to hcp Ru, H₂ molecules and solid Br₂.", "Our list of phases has no other structure of this formula, so none was compared.", "Its gap is called direct or indirect in the zone of the magnetic cell, which is twice as large as the crystal's primitive cell and folds its bands.", "Without a U, the gap in r²SCAN+rVV10 of a compound with moments on an open d shell can be several times too narrow.", "The calculation leaves out spin–orbit coupling, which is strong on Ru, and can change or remove the moments, and with them the order and any gap.", "r²SCAN+rVV10 can choose the wrong magnetic order, or give one to a crystal that really has none."], "caution": "Some of these results are doubtful; see the notes after them.", "values": {"formation_energy_eV_per_atom": -0.313, "energy_above_hull_meV_per_atom": 46, "cohesive_energy_eV_per_atom": 2.81, "band_gap_eV": 0.59, "gap_is_direct": false, "least_direct_gap_eV": 0.64, "density_g_per_cm3": 4.23, "volume_Å3_per_atom": 27.62, "magnetic_order": "antiferromagnetic", "kind_of_order_is_decided_in_this_method": false, "net_moment_μB_per_formula_unit": 0.0, "dimensions_of_bonding": 2, "is_polar": false, "nearest_neighbours_Å": {"H–Br": 1.71, "Ru–Br": 2.48}, "neighbours": {"Ru": "6 Br (2 at 2.48 and 4 at 2.52 Å) [RuBr₆ octahedron, angles 85 to 94°]", "H": "2 Br at 1.71 Å (176° apart)", "Br1": "2 Ru at 2.48 and 2.52 Å (95° apart)", "Br2": "1 H at 1.71 Å and 1 Ru at 2.52 Å"}, "shortest_distances_of_other_pairs_Å": {"Ru–Ru": 3.7}, "lowest_mixture_of_other_formulas": [{"formula": "RuBr3", "space_group": "Pmmn", "share_of_atoms": 0.667, "formation_energy_eV_per_atom": -0.405, "structure_is_from": "the Materials Project"}, {"formula": "HBr", "space_group": "Cmc2_1", "share_of_atoms": 0.333, "formation_energy_eV_per_atom": -0.264, "structure_is_from": "the Materials Project"}], "energy_above_that_mixture_meV_per_atom": 46}, "structure": {"cell": {"a": 5.819, "b": 17.64, "c": 6.468, "beta": 93.21}, "sites": [["Ru", "4e", 0, 0.0508, 0.25], ["H", "4e", 0, 0.6496, 0.25], ["Br", "8f", 0.2361, 0.0476, 0.5886], ["Br", "8f", 0.2458, 0.1531, 0.1045]], "relaxed_in": "r²SCAN+rVV10", "before_relaxation": {"source": "a calculated one from the Alexandria database", "space_group": "C2/c", "cell": {"a": 6.001, "b": 18.188, "c": 6.556, "beta": 94.34}, "sites": [["Ru", "4e", 0, 0.05, 0.25], ["H", "4e", 0, 0.6453, 0.25], ["Br", "8f", 0.2288, 0.0457, 0.5884], ["Br", "8f", 0.2431, 0.1509, 0.1146]]}}, "notes_on_the_results": {"notes": ["Through its 6 Br, Ru shares edges with 2 Ru.", "The strongest bonds, judged by their lengths, form layers, and the shortest contact between those is Br–Br at 3.68 Å.", "The magnetic order is undecided, since the lowest states are too close to rank with confidence.", "The gap depends on the order: in r²SCAN+rVV10 and on the same k-points, another state, with a net moment of 1.0 μB per formula unit, has a gap that is 0.15 eV narrower."]}, "run_times": {"relaxation_and_ground_state": ["The learned potential PET-MAD, first guess at the structure, which DFT may not use (12 atoms): 23 s on 4 vCPUs (Intel Xeon).", "r²SCAN+rVV10 single point, 5 runs (12 atoms): from 10 s (36 k-points, light settings) to 23 s (36 k-points, spin-polarised, light settings) on 4 vCPUs (Intel Xeon), summing to 88 s.", "r²SCAN+rVV10 single point, 12 runs (spin-polarised): from 8 s (12 atoms, 48 k-points, light settings) to 40 s (48 atoms, 24 k-points, light settings) on 16 vCPUs (Intel Xeon), summing to 3.4 min.", "r²SCAN+rVV10 relaxation, 4 runs (spin-polarised): from 17 s (12 atoms, 60 k-points, 7 steps) to 29 s (24 atoms, 72 k-points, 2 steps) on 16 vCPUs (Intel Xeon), summing to 97 s.", "r²SCAN+rVV10 single point with band energies, 3 runs (24 atoms, 72 k-points, spin-polarised): from 38 s (bands at 15 k-points) to 82 s (bands at 131 k-points) on 16 vCPUs (Intel Xeon), summing to 3.0 min.", "Together these used 2.2 vCPU-hours."]}}